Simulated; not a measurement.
{"formula": "MoOCl2", "space_group": "C2/m", "property": "relaxed structure and ground state", "method": {"name": "LDA", "program": "dft", "in_general": "The crystal is relaxed with density functional theory in a plane-wave PAW code, using LDA, the local density approximation, with spin. DFT starts from a learned potential's guess (PET-MAD or PET-OMat) where that lies near the starting structure, and from the starting structure too where the guess goes far. A few collinear magnetic orders are tried wherever a moment survives, and the relaxation keeps the starting symmetry unless such an order lowers it. All this is at 0 K, for perfectly ordered crystals, without zero-point energy, spin–orbit coupling, a Hubbard U or long-range dispersion forces.", "caveats": ["Its PAW files were made for PBE, and in tests two programs' LDA formation energies typically differed by 0.01 eV per atom, and by 0.02 in oxides."]}, "values": {"volume_Å3_per_atom": 17.86, "density_g_per_cm3": 4.25, "formation_energy_eV_per_atom": -1.627, "band_gap_eV": 0.0, "magnetic_order": "none"}, "structure": {"cell": {"a": 12.416, "b": 3.731, "c": 6.414, "beta": 105.83}, "sites": [["Mo", "4i", -0.0004, 0, 0.2131], ["O", "4i", 0.4994, 0, 0.2181], ["Cl", "4i", 0.1347, 0, 0.5704], ["Cl", "4i", 0.1603, 0, 0.0863]], "relaxed_in": "LDA", "starting_structure": "a calculated one from the Open Quantum Materials Database", "before_relaxation": {"space_group": "C2/m", "cell": {"a": 13.663, "b": 3.795, "c": 6.541, "beta": 105.26}, "sites": [["Mo", "4i", 0, 0, 0.2125], ["O", "4i", 0.4999, 0, 0.2186], ["Cl", "4i", 0.1245, 0, 0.5682], ["Cl", "4i", 0.1484, 0, 0.0819]]}}, "notes_on_the_results": {"notes": ["Relaxed MoOCl₂: space group C2/m, 8 atoms in the primitive cell, 17.86 Å³ per atom, 4.25 g/cm³", "Neighbours: Mo has 2 O at 1.87 Å (178° apart), 4 Cl (1 at 2.35, 1 at 2.36 and 2 at 2.44 Å) and 1 Mo at 2.74 Å [MoO₂Cl₄ octahedron, angles 82 to 109°]. O has 2 Mo at 1.87 Å (178° apart). Cl1 has 2 Mo at 2.44 Å (98° apart). Cl2 has 2 Mo at 2.35 and 2.36 Å (71° apart).", "The strongest bonds, judged by their lengths, form layers, and the shortest contact between those is Cl–Cl at 3.32 Å.", "Formation energy: −1.627 eV per atom, from bcc Mo (space group Im-3m), O₂ molecules and Cl₂ molecules.", "Magnetism: no moments. No lower state came from starting with parallel or opposed spins.", "Band gap (LDA): none, so it is a metal. The density of states at the Fermi level, averaged over about 0.1 eV, is 0.38 per eV per atom."]}, "run_times": {"this_calculation": ["The learned potential PET-MAD, first guess at the structure, which DFT may not use (8 atoms): 11 s on 4 vCPUs (AMD EPYC).", "LDA single point, 8 runs: from 3 s (8 atoms, 135 k-points, light settings) to 26 s (8 atoms, 135 k-points, spin-polarised, light settings) on 4 vCPUs (Intel Xeon), summing to 1.8 min.", "LDA single point, 3 runs (16 atoms, 64 k-points, spin-polarised, light settings): 5 to 27 s each on 16 vCPUs (AMD EPYC), summing to 57 s.", "LDA relaxation, 2 runs (8 atoms): 13 s (240 k-points, 11 steps) and 36 s (640 k-points, 7 steps) on 16 vCPUs.", "LDA single point with band energies (8 atoms, 384 k-points, bands at 424 k-points): 16 s on 16 vCPUs (Intel Xeon).", "Together these used 40 vCPU-minutes."]}}